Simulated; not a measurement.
{"formula": "Bi12TiO20", "space_group": "I23", "property": "relaxed structure and ground state", "method": {"name": "RPBE", "program": "dft", "in_general": "The crystal is relaxed with density functional theory in a plane-wave PAW code, using RPBE, a GGA functional, with spin. DFT starts from a learned potential's guess (PET-MAD or PET-OMat) where that lies near the starting structure, and from the starting structure too where the guess goes far. A few collinear magnetic orders are tried wherever a moment survives, and the relaxation keeps the starting symmetry unless such an order lowers it. All this is at 0 K, for perfectly ordered crystals, without zero-point energy, spin–orbit coupling, a Hubbard U or long-range dispersion forces.", "caveats": ["Spin–orbit coupling, which is left out, may narrow this gap. In our tests on 266 insulators with bismuth, pooled over methods from PBE and r²SCAN to hybrids and G₀W₀, it took 0.45 eV off the gap in the median, and up to 1.7."]}, "values": {"volume_Å3_per_atom": 17.69, "density_g_per_cm3": 8.18, "formation_energy_eV_per_atom": -1.236, "band_gap_eV": 2.6, "least_direct_gap_eV": 2.87, "magnetic_order": "none"}, "structure": {"cell": {"a": 10.53}, "sites": [["Bi", "24f", 0.0183, 0.1799, 0.3174], ["Ti", "2a", 0, 0, 0], ["O", "8c", 0.1941, 0.1941, 0.1941], ["O", "8c", 0.3983, 0.3983, 0.3983], ["O", "24f", 0.0111, 0.3682, 0.7404]], "relaxed_in": "RPBE", "starting_structure": "a calculated one from the Materials Project", "before_relaxation": {"space_group": "I23", "cell": {"a": 10.18}, "sites": [["Bi", "24f", 0.0148, 0.1766, 0.3195], ["Ti", "2a", 0, 0, 0], ["O", "8c", 0.1941, 0.1941, 0.1941], ["O", "8c", 0.3961, 0.3961, 0.3961], ["O", "24f", 0.0114, 0.3679, 0.7515]]}}, "notes_on_the_results": {"notes": ["Relaxed Bi₁₂TiO₂₀: space group I23, 33 atoms in the primitive cell, 17.69 Å³ per atom, 8.18 g/cm³", "Neighbours: Bi has 5 O (3 at 2.10 to 2.27 and 2 at 2.66 to 2.73 Å). Ti has 4 O at 1.86 Å [TiO₄ tetrahedron]. O1 has 3 Bi at 2.27 Å. O2 has 1 Ti at 1.86 Å and 3 Bi at 2.73 Å. O3 has 3 Bi (1 at 2.10, 1 at 2.26 and 1 at 2.66 Å, the nearest two 122° apart). The shortest Bi–Bi distance is 3.81 Å and Bi–Ti 3.85 Å.", "Formation energy: −1.236 eV per atom, from rhombohedral Bi (space group R-3m), hcp Ti (space group P6_3/mmc) and O₂ molecules.", "Magnetism: no moments survive from a start with parallel spins.", "Band gap (RPBE): 2.60 eV, indirect, from Γ to H. The least direct gap is 2.87 eV, at a point near k = (0.53, 0, 0). Spin–orbit coupling, which is left out, may narrow this gap. In our tests on 266 insulators with bismuth, pooled over methods from PBE and r²SCAN to hybrids and G₀W₀, it took 0.45 eV off the gap in the median, and up to 1.7. Here k is in the reciprocal axes of the conventional cell."]}, "run_times": {"this_calculation": ["The learned potential PET-MAD, first guess at the structure, which DFT may not use (33 atoms): 13 s on 4 vCPUs (AMD EPYC).", "RPBE single point (33 atoms, 3×3×3 k-mesh, spin-polarised): 36 s on 4 vCPUs (AMD EPYC).", "RPBE relaxation (33 atoms, 3×3×3 k-mesh, 12 steps): 4.0 min on 4 vCPUs (Intel Xeon).", "RPBE relaxation (33 atoms, 4×4×4 k-mesh, 2 steps): 15 s on 16 vCPUs (AMD EPYC).", "RPBE single point with band energies, 2 runs (33 atoms, 3×3×3 k-mesh): 20 s (bands at 24 k-points) and 25 s (bands at 25 k-points) on 16 vCPUs (AMD EPYC).", "Together these used 35 vCPU-minutes."]}}